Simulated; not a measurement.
{"material": "amorphous SiO₂/largely crystalline HfO₂ with an oxide layer of 75% Ba and 25% Lu", "family": "dipole layers between amorphous silica and largely crystalline hafnia", "design": {"dopant": "Ba", "codopant": "Lu", "share": 25}, "added_cations_1e14_per_cm2": {"Ba": 5.44, "Lu": 1.81}, "method": "Learned potentials made this structure. NEP89 quenched the two films, and PET-MAD relaxed them, and then, with every mass set to 25 u, melted the middle of the stack at 5000 K, held it at 3200 K for 4.5 ps, cooled it to 1400 K in 9 ps and then to 100 K, and relaxed it. r²SCAN at 500 eV (PAW, Γ point, dipole correction) then relaxed it for up to 12 steps, towards 0.12 eV/Å. Atoms tagged 0 stayed where the potentials put them, and those tagged 2 moved as one body. The undoped stacks' and crystalline oxides' values were calculated beforehand in the DFT code, with the same PAW files. A threshold shift is the vacuum step of a blank, which is the same stack with a layer of HfO₂, less this stack's.", "check_against_measurements": "This method missed its check: for six elements, differences between mean shifts were 0.32 V off, where 0.25 was allowed and predicting no change gives 0.44. That supports a large change's direction, and not its size. The other quantities are unchecked. No measured shift was compared for Ba. No measured shift was compared for Lu.", "limits": "There is no silicon channel, gate metal or fixed charge, and the layer was put at the interface by hand. The potentials have no explicit long-range electrostatics. PET-MAD's energies favour large dipoles more than r²SCAN's do, so it probably exaggerates differences between layers. The slab's free faces can set its gap. The melt's height is fixed by an assumed volume for each oxide, which the added thickness mostly repeats.", "note": "This is one small glass. Its step scatters from glass to glass by 0.6 to 1.2 V, depending on the layer, so only the mean of many is a prediction. A state's shares are as the DFT code divides it among the atoms, and another division would give other shares.", "zero_of_the_shifts": "The blank only adds HfO₂ to HfO₂, which should shift nothing, yet its vacuum step lies 0.26 ± 0.05 V from that of the stack with no layer, for an unknown cause. So the zero of these shifts is unsure by about that much, and those from the blank were mostly more negative than the measured ones.", "threshold_shift_of_all_cells_V": {"mean": -1.091, "standard_error": 0.083, "cells": 128, "mean_from_the_stack_with_no_layer": -0.827}, "r2SCAN": {"vacuum_step_hafnia_less_silica_eV": -0.36, "slab_gap_eV": 4.093, "highest_filled_state_shares": {"Si": 0.01, "O": 0.94, "Hf": 0.04, "Lu": 0.0, "Ba": 0.01}, "lowest_empty_state_shares": {"Si": 0.18, "O": 0.69, "Hf": 0.0, "Lu": 0.11, "Ba": 0.03}, "threshold_shift_V": -1.419, "largest_force_left_eV_per_angstrom": 0.109, "dopants": {"Ba": {"effective_coordination_number": 5.14, "oxygen_bond_angstrom": 2.662, "share_of_its_oxygens_on_Si": 0.6, "share_of_its_oxygens_on_Hf": 0.68}, "Lu": {"effective_coordination_number": 4.31, "oxygen_bond_angstrom": 2.185, "share_of_its_oxygens_on_Si": 1.0, "share_of_its_oxygens_on_Hf": 0.0}}, "Si_O_Si_bridges": 39, "oxygens_on_one_Si": 18, "O_O_bonds": 0}, "structure_from_the_learned_potentials": {"cell_angstrom": [10.5, 10.5, 30.0], "elements": "Si O O Si O O O O O O O O O O Si O O O O Si O Si O Si O O O Si O O Si O Si Si O O O O O Si O O Si Si Si Si Si O O O O O O Si Si O O O Si Si Si Si O O O O O O Si Si O O O O O Hf O O Hf Hf O O O Hf Hf O Hf O Hf O O Hf O O O O O O O O O O Hf Hf O Hf O Hf Hf Hf O O Hf O O O O O O O O Hf O O O O O O Hf O O Hf O Hf Hf O Hf O Hf Hf Hf O O O Lu O O O Ba Ba Ba O O O O Ba Ba O Ba Lu O", "tags": "01100000110010110111111101010010011001101110101111100110110000110000011012222112121222122211122222122121112111112111221112112121122211112221212211111111111111111", "positions_angstrom": [[5.218, 5.362, 8.168], [9.641, 8.083, 14.884], [8.34, 3.822, 9.706], [4.324, 3.213, 6.279], [1.137, 1.319, 6.095], [6.629, 0.207, 6.297], [0.399, 10.289, 8.249], [4.559, 6.758, 7.609], [0.382, 4.519, 9.781], [0.732, 9.753, 13.398], [2.836, 3.386, 5.637], [2.194, 7.564, 6.825], [1.053, 8.267, 9.944], [7.838, 1.337, 8.414], [1.021, 3.03, 9.441], [10.106, 7.613, 12.256], [4.456, 1.588, 6.408], [9.075, 8.994, 10.017], [6.376, 5.925, 14.553], [7.201, 9.539, 13.302], [5.327, 5.549, 9.747], [2.645, 8.458, 10.242], [2.825, 9.825, 11.021], [4.806, 0.931, 12.724], [0.028, 6.51, 5.676], [7.706, 8.509, 12.034], [10.154, 7.907, 7.83], [8.916, 7.795, 11.186], [5.563, 3.87, 5.403], [4.366, 4.037, 7.701], [2.007, 0.167, 13.951], [4.326, 9.26, 6.456], [7.028, 4.199, 6.105], [9.392, 5.071, 9.358], [7.818, 2.953, 17.249], [3.38, 8.829, 8.821], [7.637, 2.713, 6.313], [5.776, 8.175, 10.231], [3.201, 0.833, 13.054], [1.472, 2.885, 6.373], [8.984, 2.932, 14.891], [2.787, 7.575, 16.356], [4.981, 6.086, 13.721], [0.607, 7.782, 6.506], [8.95, 3.741, 16.29], [0.201, 0.11, 6.628], [0.188, 8.2, 13.669], [5.451, 6.215, 12.158], [2.107, 2.425, 10.411], [4.972, 1.244, 11.095], [4.235, 7.499, 14.073], [1.792, 2.91, 7.965], [9.182, 0.542, 6.316], [5.026, 6.851, 10.731], [8.587, 2.17, 9.612], [9.522, 5.233, 7.726], [7.93, 1.393, 10.836], [3.385, 7.127, 10.786], [10.381, 8.952, 9.062], [7.81, 1.194, 6.813], [5.103, 0.162, 6.849], [3.623, 8.076, 7.395], [10.183, 2.076, 9.377], [8.121, 0.323, 13.475], [5.194, 0.178, 8.457], [0.514, 9.245, 5.792], [6.644, 5.122, 7.4], [0.252, 3.848, 5.9], [9.777, 5.136, 6.139], [2.872, 7.914, 14.786], [1.397, 1.268, 14.921], [8.309, 4.967, 5.417], [8.502, 5.258, 16.017], [5.51, 8.448, 22.772], [5.511, 5.729, 22.588], [2.013, 6.984, 24.17], [2.012, 5.73, 22.588], [7.057, 1.569, 20.25], [9.121, 5.916, 20.556], [5.508, 1.728, 24.161], [7.215, 9.606, 20.941], [3.758, 0.435, 24.526], [4.176, 1.61, 19.662], [7.259, 9.566, 23.058], [0.26, 4.321, 23.076], [2.007, 3.203, 22.779], [4.136, 6.967, 17.766], [7.256, 2.876, 24.596], [9.006, 1.728, 24.164], [9.009, 3.207, 22.783], [8.647, 9.782, 18.718], [3.578, 3.434, 18.852], [1.79, 2.333, 19.651], [7.258, 8.13, 24.592], [2.003, 0.48, 22.575], [9.013, 5.734, 22.594], [9.006, 0.481, 22.575], [2.011, 8.45, 22.772], [0.185, 7.057, 20.259], [0.257, 2.875, 24.597], [5.508, 0.477, 22.574], [5.693, 4.0, 19.123], [3.759, 4.318, 23.068], [2.115, 0.416, 20.246], [0.287, 4.515, 20.945], [5.691, 5.591, 20.476], [3.761, 8.132, 24.591], [1.92, 5.989, 20.418], [7.572, 3.198, 19.266], [0.266, 3.495, 19.05], [5.996, 7.518, 17.001], [4.088, 5.104, 17.511], [5.51, 6.982, 24.171], [8.463, 7.606, 17.468], [3.762, 4.816, 20.811], [9.419, 2.081, 19.57], [7.256, 0.434, 24.531], [3.763, 5.687, 24.543], [5.702, 9.841, 18.634], [0.272, 10.116, 20.837], [5.736, 10.02, 12.632], [3.76, 9.567, 23.054], [7.389, 4.466, 20.991], [1.863, 4.742, 18.823], [7.26, 5.687, 24.548], [5.236, 7.184, 19.467], [9.01, 8.453, 22.78], [10.42, 3.495, 17.015], [8.865, 0.292, 20.366], [5.51, 3.202, 22.777], [0.268, 5.688, 24.551], [2.006, 1.728, 24.163], [3.51, 2.641, 17.067], [5.466, 0.258, 20.382], [7.082, 8.337, 18.737], [9.027, 4.684, 18.99], [0.261, 9.568, 23.056], [0.255, 0.434, 24.532], [9.012, 6.985, 24.176], [7.668, 7.131, 15.72], [7.259, 4.321, 23.073], [2.665, 7.276, 19.162], [3.757, 2.876, 24.592], [0.264, 8.131, 24.59], [3.37, 0.884, 9.803], [5.47, 1.964, 13.736], [7.016, 8.751, 14.674], [2.859, 9.544, 14.797], [1.946, 3.77, 15.246], [5.629, 3.726, 15.863], [0.456, 8.265, 17.973], [1.972, 10.222, 18.47], [4.021, 4.87, 14.121], [3.719, 9.815, 20.963], [8.9, 6.375, 10.283], [9.372, 0.48, 15.605], [3.897, 0.181, 16.976], [1.55, 7.342, 14.02], [7.602, 2.979, 12.776], [6.437, 10.2, 10.288], [7.499, 6.948, 20.206]]}, "structure_after_r2SCAN": {"cell_angstrom": [10.5, 10.5, 30.0], "elements": "Si O O Si O O O O O O O O O O Si O O O O Si O Si O Si O O O Si O O Si O Si Si O O O O O Si O O Si Si Si Si Si O O O O O O Si Si O O O Si Si Si Si O O O O O O Si Si O O O O O Hf O O Hf Hf O O O Hf Hf O Hf O Hf O O Hf O O O O O O O O O O Hf Hf O Hf O Hf Hf Hf O O Hf O O O O O O O O Hf O O O O O O Hf O O Hf O Hf Hf O Hf O Hf Hf Hf O O O Lu O O O Ba Ba Ba O O O O Ba Ba O Ba Lu O", "tags": "01100000110010110111111101010010011001101110101111100110110000110000011012222112121222122211122222122121112111112111221112112121122211112221212211111111111111111", "positions_angstrom": [[5.218, 5.362, 8.168], [9.945, 7.716, 14.763], [8.394, 3.772, 9.679], [4.324, 3.213, 6.279], [1.137, 1.319, 6.095], [6.629, 0.207, 6.297], [0.399, 10.289, 8.249], [4.559, 6.758, 7.609], [0.446, 4.477, 9.765], [1.118, 9.389, 13.428], [2.836, 3.386, 5.637], [2.194, 7.564, 6.825], [1.089, 8.246, 9.887], [7.838, 1.337, 8.414], [1.071, 2.989, 9.447], [10.466, 7.382, 12.162], [4.456, 1.588, 6.408], [9.141, 8.918, 10.107], [6.815, 5.847, 14.409], [7.597, 9.319, 13.374], [5.307, 5.554, 9.74], [2.659, 8.476, 10.25], [2.77, 9.862, 11.012], [5.146, 0.638, 12.875], [0.028, 6.51, 5.676], [7.998, 8.151, 12.227], [10.154, 7.907, 7.83], [9.158, 7.631, 11.237], [5.563, 3.87, 5.403], [4.366, 4.037, 7.701], [2.318, -0.267, 14.179], [4.326, 9.26, 6.456], [7.028, 4.199, 6.105], [9.453, 5.009, 9.346], [8.432, 2.537, 17.152], [3.38, 8.829, 8.821], [7.637, 2.713, 6.313], [5.881, 8.157, 10.25], [3.641, 0.258, 13.368], [1.472, 2.885, 6.373], [9.631, 2.648, 14.827], [3.168, 6.88, 16.413], [5.344, 5.971, 13.724], [0.607, 7.782, 6.506], [9.503, 3.448, 16.224], [0.201, 0.11, 6.628], [0.553, 7.85, 13.618], [5.577, 6.186, 12.13], [2.17, 2.414, 10.426], [5.096, 1.024, 11.25], [4.557, 7.345, 14.184], [1.792, 2.91, 7.965], [9.182, 0.542, 6.316], [5.09, 6.852, 10.754], [8.638, 2.136, 9.608], [9.522, 5.233, 7.726], [8.031, 1.312, 10.825], [3.46, 7.195, 10.837], [10.381, 8.952, 9.062], [7.81, 1.194, 6.813], [5.103, 0.162, 6.849], [3.623, 8.076, 7.395], [10.235, 2.034, 9.387], [8.567, 0.08, 13.432], [5.194, 0.178, 8.457], [0.514, 9.245, 5.792], [6.644, 5.122, 7.4], [0.252, 3.848, 5.9], [9.777, 5.136, 6.139], [3.146, 7.481, 14.934], [1.692, 0.906, 15.028], [8.309, 4.967, 5.417], [8.815, 4.894, 15.953], [6.215, 8.027, 22.694], [6.216, 5.308, 22.51], [2.718, 6.562, 24.091], [2.718, 5.309, 22.51], [7.78, 1.188, 20.253], [9.767, 5.499, 20.489], [6.213, 1.307, 24.083], [7.912, 9.188, 20.834], [4.463, 0.014, 24.448], [4.848, 1.251, 19.643], [7.964, 9.145, 22.98], [0.966, 3.9, 22.997], [2.712, 2.782, 22.701], [4.692, 6.712, 17.838], [7.962, 2.454, 24.517], [9.712, 1.307, 24.086], [9.715, 2.785, 22.704], [9.31, 9.452, 18.617], [4.22, 3.062, 18.82], [2.449, 1.923, 19.489], [7.964, 7.709, 24.513], [2.708, 0.059, 22.496], [9.719, 5.313, 22.516], [9.712, 0.06, 22.497], [2.717, 8.029, 22.693], [0.827, 6.64, 20.217], [0.963, 2.454, 24.519], [6.213, 0.056, 22.496], [6.384, 3.557, 19.058], [4.465, 3.897, 22.99], [2.873, 0.024, 20.131], [0.947, 4.084, 20.859], [6.353, 5.196, 20.376], [4.467, 7.711, 24.512], [2.565, 5.579, 20.384], [8.246, 2.791, 19.201], [0.928, 3.13, 18.943], [6.519, 7.238, 16.996], [4.809, 4.855, 17.725], [6.216, 6.561, 24.092], [9.036, 7.258, 17.406], [4.437, 4.406, 20.745], [10.105, 1.67, 19.397], [7.962, 0.012, 24.452], [4.468, 5.266, 24.464], [6.392, 9.545, 18.553], [0.991, 9.734, 20.683], [6.157, 9.822, 12.654], [4.466, 9.145, 22.976], [8.06, 4.06, 20.918], [2.516, 4.382, 18.762], [7.966, 5.266, 24.47], [5.885, 6.875, 19.5], [9.716, 8.032, 22.702], [10.998, 3.329, 16.924], [9.571, -0.076, 20.282], [6.216, 2.781, 22.698], [0.973, 5.266, 24.473], [2.712, 1.307, 24.084], [4.169, 2.367, 16.995], [6.159, -0.094, 20.329], [7.714, 7.993, 18.733], [9.664, 4.282, 18.92], [0.967, 9.147, 22.978], [0.96, 0.012, 24.453], [9.718, 6.564, 24.098], [8.143, 6.894, 15.678], [7.965, 3.899, 22.995], [3.293, 6.968, 19.261], [4.463, 2.455, 24.513], [0.97, 7.71, 24.512], [3.5, 0.888, 9.888], [5.807, 1.688, 13.871], [7.411, 8.684, 14.834], [2.935, 9.089, 15.201], [2.455, 3.365, 15.126], [6.205, 3.695, 15.934], [1.094, 7.979, 18.017], [2.891, 9.768, 18.383], [4.48, 4.701, 14.171], [4.447, 9.424, 20.899], [9.013, 6.291, 10.275], [9.706, 0.166, 15.705], [4.744, -0.081, 16.782], [1.876, 6.958, 14.034], [8.034, 2.663, 12.941], [6.572, 10.143, 10.277], [8.156, 6.524, 20.12]]}, "run_times": ["melt and quench of 2 cells with the learned potential PET-MAD, 64 runs (161 atoms): 1,954 to 5,116 s each on 4 vCPUs (AMD EPYC, Intel Xeon).", "r²SCAN relaxation, 128 runs (161 atoms): 110 to 1,022 s each on 16 vCPUs (AMD EPYC, Intel Xeon).", "HSE06 single point, 4 runs (161 atoms): 421 to 685 s each on 16 vCPUs (AMD EPYC, Intel Xeon)."]}